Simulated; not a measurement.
{"formula": "TaCoRu", "space_group": "P6_3/mmc", "property": "orbital make-up of the electronic states", "method": {"name": "r²SCAN, with Löwdin's projections of the states", "program": "our DFT code", "known_error": "In our tests on 61 crystals, our DFT code and VASP agreed within 0.05 eV on a centre and 1 point on a share nine times in ten, but another choice of orbitals often changes a share by 10 to 60% of itself, and typically moves a centre by 0.1 eV, or by 0.3 for an early metal's d and 0.7 for a metal's p."}, "notes": ["Our DFT code projects the states on free atoms' orbitals, made orthogonal by Löwdin's method, and our own script averages over energy, so counts and shares are approximate.", "A shell's centre is the mean energy of the middle 80% of its filled states, over all its element's atoms, and its marks are the means around their 10% and 90% points. Its count includes its share of the bonds, so a formally empty shell has one too.", "Energies are from the Fermi level, and states are counted down to −12 eV, or −17 for Ta 5d. A shell may have gaps between its marks, so its centre is a mean and needn't be a level. Weight in a distant band can pull a mark far out, and the centre too.", "Densities of states are of both spins, and are converged to about 5%, except beside narrow peaks and in dips. Those at the Fermi level are averaged over about 0.1 eV, so beside a steep edge they take in its tail.", "The rest of the states lies in shells that aren't named, such as most elements' outer s, or in no orbital, as between the atoms. Most metals' empty p shells aren't projected on, so their neighbours' counts and shares take in part of that weight.", "These states are calculated without spin–orbit coupling, which would split Ta 5d.", "The remaining notes are on the crystal's structure and ground state.", "r²SCAN puts the magnetic metals Cr, Fe and Co too low in energy beside many of their compounds, so one that has been made can seem unstable, most of all where that element is among its competing phases."], "caution": "The crystal's structure or ground state is in some doubt; see the notes after the results.", "structure": {"cell": {"a": 4.226, "c": 5.279}, "sites": [["Ta", "2c", "1/3", "2/3", 0.25], ["Co", "2d", "1/3", "2/3", 0.75], ["Ru", "2a", 0, 0, 0]], "relaxed_in": "r²SCAN", "starting_structure": "a calculated one from the Alexandria database"}, "values": {"filled_shells": {"Ta 5d": {"electrons_per_atom": 3.9, "centre_eV": -2.97, "lower_mark_eV": -5.1, "upper_mark_eV": -0.8}, "Co 3d": {"electrons_per_atom": 7.9, "centre_eV": -1.87, "lower_mark_eV": -3.9, "upper_mark_eV": -0.6}, "Ru 4d": {"electrons_per_atom": 7.3, "centre_eV": -2.82, "lower_mark_eV": -5.0, "upper_mark_eV": -0.8}}, "states_at_the_fermi_level_per_eV_per_atom": 0.61, "mean_states_per_eV_per_atom_in_ranges_from_the_fermi_level": {"−1.5 to 0 eV": 1.49, "−0.3 to 0 eV": 0.55, "0 to 0.3 eV": 0.47, "0 to 1.5 eV": 0.47}, "shares_at_the_fermi_level_percent": {"Co 3d": 34, "Ru 4d": 23, "Ta 5d": 22, "the rest": 21}, "states_at_the_fermi_level_per_eV_per_atom_of_its_element": {"Ta 5d": 0.4, "Co 3d": 0.62, "Ru 4d": 0.43}}, "ground_state": {"method": "r²SCAN", "program": "our DFT code", "energy_above_hull_meV_per_atom": 55, "magnetic_order": "antiferromagnetic", "kind_of_order_is_decided_in_this_method": false}, "notes_on_the_results": {"notes": ["Within 1.5 eV of the Fermi level the density of states, per eV and atom and averaged over about 0.1 eV, is highest (2.35) at −1.25 eV. It stays above half of that from −2.63 to −0.43 eV, which reaches beyond those 1.5 eV. Within 1.5 eV of the Fermi level it is lowest (0.18) at +1.35 eV.", "The remaining notes are on the crystal's structure and ground state.", "The magnetic order is undecided, since the lowest states are too close to rank with confidence. DFT often gives a metal weak moments that the real one lacks, so this one's may not be real."]}, "run_times": {"this_property": ["Our DFT code, r²SCAN single point with density of states (6 atoms, 700 k-points, 4,212-point k-mesh for the density of states, spin-polarised): 45 s on 16 vCPUs (AMD EPYC)."]}}